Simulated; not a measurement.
{"formula": "Ag4AuZn5", "space_group": "P4/mmm", "property": "plasma frequency and Fermi velocity", "method": {"name": "r²SCAN", "program": "The DFT code and BoltzTraP2 26.3.1", "known_error": "In our tests on 28 metals, its plasma frequencies missed the measured ones by 13% in the median and were mostly too high, most of all in the magnets Fe and FeSn, at 1.7 and 2.6 times the measured."}, "notes": ["BoltzTraP2 interpolated the bands from 2189 irreducible k-points. The sums over the Fermi surface are at 300 K, without spin–orbit coupling. The plasma frequency is Drude's, unscreened. All electrons are taken to have one mean free path λ, which isn't calculated. Correlations that make electrons heavier are left out."], "structure": {"cell": {"a": 3.172, "c": 15.42}, "sites": [["Ag", "2g", 0, 0, 0.2008], ["Ag", "2g", 0, 0, 0.4001], ["Au", "1a", 0, 0, 0], ["Zn", "1d", 0.5, 0.5, 0.5], ["Zn", "2h", 0.5, 0.5, 0.0987], ["Zn", "2h", 0.5, 0.5, 0.3006]], "relaxed_in": "r²SCAN", "starting_structure": "a calculated one from the Alexandria database"}, "values": {"plasma_frequency_eV": 8.75, "rms_fermi_velocity_1e5_m_per_s": 13.9, "resistivity_times_mean_free_path_1e-16_ohm_m2": 9.17, "lowest_plasma_frequency_eV": 8.48, "highest_plasma_frequency_eV": 8.89, "resistivity_times_mean_free_path_along_best_axis_1e-16_ohm_m2": 8.76, "resistivity_times_mean_free_path_along_worst_axis_1e-16_ohm_m2": 10.1}, "ground_state": {"method": "r²SCAN", "program": "dft", "energy_above_hull_meV_per_atom": 24, "magnetic_order": "none"}, "notes_on_the_results": {"notes": ["The plasma frequency is 8.89 eV in the ab plane and 8.48 along c, with a root mean square of 8.75. On their own k-mesh, these sums have 0.23 states per eV and atom at the Fermi level.", "The resistivity times λ is 8.76 × 10⁻¹⁶ Ω m² in the ab plane and 10.1 along c, with a harmonic mean of 9.17."]}, "run_times": {"this_property": ["r²SCAN single point with band energies (10 atoms, 288 k-points, bands at 63 k-points): 20 s on 4 vCPUs (AMD EPYC).", "r²SCAN single point with band energies, 12 runs (10 atoms, 288 k-points): from 9 s (bands at 144 k-points) to 21 s (bands at 420 k-points) on 16 vCPUs (AMD EPYC), summing to 3.3 min.", "BoltzTraP2, band interpolation and Boltzmann transport, 5 runs (10 atoms): from 13 s (7 bands, 330 irreducible k-points) to 67 s (8 bands, 2,189 irreducible k-points) on 4 vCPUs (AMD EPYC), summing to 2.3 min.", "Together these used 63 vCPU-minutes."]}}